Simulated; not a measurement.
{"formula": "CaCO3", "space_group": "P-1", "property": "surface energy and band edges", "of": {"face": "(0 0 1)", "termination": "O, with CaC at 0.90 Å beneath it as cut"}, "method": {"name": "r²SCAN on a slab, with HSE06 for the band edges that are marked so", "program": "dft", "known_error": "In our tests on ten faces, ionisation energies were on average 0.4 eV off in HSE06 and 0.8 in r²SCAN, and up to 1.1 and 1.7 too low (MgO), and seven faces' affinities 0.3 and 0.4 eV off on average, and up to 0.9 and 1.2; the surface energy is untested."}, "notes": ["The band edges are the crystal's own, and leave out the face's states in the gap.", "The cut breaks 10.4 Ca–O (2.34 Å) bonds per nm², for the two new faces together.", "The slab is bare and stoichiometric. A learned potential (PET-OMat) chose its cut and starting positions, from which r²SCAN relaxed it, with its middle held. A reconstruction may have been missed.", "The remaining notes are on the crystal's structure and ground state.", "The gap in r²SCAN is typically 20 to 30% too narrow, by our tests."], "values": {"surface_energy_J_per_m2": 0.51, "ionisation_energy_eV": 6.89, "electron_affinity_eV": 1.4, "ionisation_energy_hse06_eV": 7.79, "electron_affinity_hse06_eV": 0.97, "gap_at_face_eV": 5.26, "filled_surface_states_above_valence_top_eV": 0.23, "tensile_surface_stress_averaged_over_directions_N_per_m": 1.0, "outer_atoms_move_out_from_slab_middle_A": {"O": 0.01}}, "measured": ["Measured on CaCO3 (R-3c): surface energy 0.23 J/m² (single crystal, 298 K).", "Measured on CaCO3 (R-3c): surface energy 0.23 J/m² (single crystal, solid-vapour).", "Measured on CaCO3 (R-3c): surface energy 0.23 J/m² (experimental)."], "structure": {"cell": {"a": 3.838, "b": 5.016, "c": 6.528, "alpha": 95.61, "beta": 106.39, "gamma": 90.37}, "sites": [["Ca", "2i", 0.1021, 0.3148, 0.2566], ["C", "2i", 0.4937, 0.198, 0.7489], ["O", "2i", 0.2033, 0.7334, 0.1098], ["O", "2i", 0.3176, 0.3827, 0.6415], ["O", "2i", 0.3809, 0.9534, 0.7098]], "relaxed_in": "r²SCAN", "starting_structure": "a calculated one from the Materials Project", "slab": {"atoms": 40, "thickness_A": 24.9, "surface_cell": {"a": 3.84, "b": 5.02, "gamma": 90.4}}}, "ground_state": {"method": "r²SCAN", "program": "dft", "energy_above_hull_meV_per_atom": 7, "magnetic_order": "none"}, "notes_on_the_results": {"notes": ["Another cut of this face gives 0.42 J/m².", "The remaining notes are on the crystal's structure and ground state.", "The crystal lies 7 meV per atom above another structure of this formula, a measured one (COD 9000965) in space group R-3c."]}, "run_times": {"this_property": ["The learned potential PET-OMat, first guess at the structure, which DFT may not use (10 atoms): 10 s on 4 vCPUs (AMD EPYC).", "The learned potential PET-OMat, screening and relaxations of candidate slabs, 3 runs (at most 128 atoms): from 1.7 min (1 face) to 5.9 min (13 faces) on 16 vCPUs (Intel Xeon), summing to 9.8 min.", "r²SCAN relaxation in a fixed cell, 8 runs (cell with vacuum): from 14 s (30 atoms, 12 k-points, 6 steps) to 27 s (50 atoms, 12 k-points, 7 steps) on 16 vCPUs (AMD EPYC), summing to 2.6 min.", "r²SCAN single point, 8 runs (cell with vacuum): from 11 s (30 atoms, 16 k-points) to 27 s (60 atoms, 16 k-points) on 16 vCPUs (AMD EPYC), summing to 2.2 min.", "r²SCAN single point, 7 runs: from 7 s (10 atoms, 96 k-points) to 19 s (40 atoms, 4 k-points, cell with vacuum) on 4 vCPUs (AMD EPYC), summing to 94 s.", "r²SCAN single point with band energies, 4 runs (cell with vacuum): from 33 s (40 atoms, 24 k-points, bands at 46 k-points) to 58 s (60 atoms, 16 k-points, bands at 20 k-points) on 16 vCPUs (AMD EPYC), summing to 2.9 min.", "r²SCAN single point with band energies, 2 runs (10 atoms, bands at 1 k-point): 5 s (48 k-points) and 7 s (72 k-points) on 4 vCPUs (AMD EPYC).", "HSE06 single point with band energies (10 atoms, 48 k-points, bands at 3 k-points): 9 s on 16 vCPUs (AMD EPYC).", "HSE06 single point, 4 runs (cell with vacuum): from 22 s (30 atoms, 6 k-points) to 31 s (40 atoms, 4 k-points) on 16 vCPUs (AMD EPYC), summing to 1.9 min.", "Together these used 5.3 vCPU-hours.", "These runs were for 4 cuts of its faces together."]}}